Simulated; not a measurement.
{"formula": "In2ZrS3", "space_group": "P2_1/m", "property": "dielectric response", "method": {"name": "r²SCAN perturbation theory for the field, and r²SCAN+rVV10 finite displacements for the vibrations, at 0 K", "program": "dft", "known_error": "In our tests against measurements, in r²SCAN, electronic permittivities were typically 5% off (81 crystals)."}, "caution": "Some of these results are doubtful; see the notes after them.", "structure": {"cell": {"a": 8.875, "b": 3.709, "c": 9.068, "beta": 99.95}, "sites": [["In", "2e", -0.0043, 0.25, 0.1807], ["In", "2e", 0.751, 0.25, 0.5501], ["Zr", "2e", 0.4094, 0.25, 0.8257], ["S", "2e", 0.1516, 0.25, 0.6613], ["S", "2e", 0.4959, 0.25, 0.3281], ["S", "2e", 0.6767, 0.25, 0.0057]], "relaxed_in": "r²SCAN+rVV10", "starting_structure": "a guess, made by putting other elements into another crystal's structure, and relaxing or resizing it with learned potentials"}, "values": {"static_permittivity": null, "electronic_permittivity": null, "ionic_permittivity": null, "refractive_index": null, "principal_refractive_indices": null, "birefringence": null, "reflectance_below_the_gap": null, "electronic_polarisability_Å3_per_formula_unit": null, "static_permittivity_tensor": null, "electronic_permittivity_tensor": null, "born_charges_e": null, "infrared_active_frequencies_cm-1": null, "permittivity_that_each_adds": null, "other_optical_frequencies_cm-1": null, "highest_polar_longitudinal_frequency_cm-1": null}, "ground_state": {"method": "r²SCAN+rVV10", "program": "dft", "energy_above_hull_meV_per_atom": 32, "magnetic_order": "none"}, "notes_on_the_results": {"notes": ["The numbers that follow are only as calculated, and are too unsure to count as results. In r²SCAN+rVV10 the least direct gap is only 0.28 eV, under our limit of 0.3 eV, below which the response to a field may not be converged.", "Electronic permittivity ε∞, with the ions held: 13.91 along b, and from 12.18 to 14.76 in the plane of a and c, with a mean of 13.62. Well below the gap and above the vibrations, the mean gives a refractive index of 3.690, and the birefringence is 0.352. The least direct gap is only 0.28 eV in r²SCAN+rVV10, whose gaps are usually too narrow, so the electronic permittivity and the figures that grow with it may be too large. In our tests r²SCAN's ε∞ was 7% above measurement in GaAs, but 29% in Cu₂O, whose band edge has d states.", "Born charges in e, as means over directions: In1 +2.28 (principal values +1.69, +2.28 and +2.86), In2 +2.29 (principal values +1.79, +2.00 and +3.06), Zr +5.18 (principal values +3.07, +5.70 and +6.79), S1 −3.37 (principal values −4.00, −3.08 and −3.01), S2 −3.20 (principal values −4.43, −3.21 and −1.97), S3 −3.18 (principal values −4.06, −3.42 and −2.06).", "Static permittivity, with the ions free and the cell held: 41.0 along b, and from 32.3 to 35.8 in the plane of a and c, with a mean of 36.3. Of the 22.7 that the ions add to the mean permittivity, 6.33 comes from the vibration at 156 cm⁻¹ (kinetic energy 72% S and 26% Zr), 2.97 from that at 79 cm⁻¹ (63% In, 22% S and 15% Zr) and 2.78 from that at 56 cm⁻¹ (71% In, 17% Zr and 12% S). The lowest vibration that adds 0.1 or more is at 49 cm⁻¹ (72% In and 19% Zr), and adds 0.46. The polar vibrations' mean frequency, weighted by what each adds and taken over inverse squares, is 86 cm⁻¹.", "Optical vibrations at Γ, without the longitudinal shift, run from 35 to 328 cm⁻¹, and number 33. The lowest optical vibration's kinetic energy is 95% In, and the highest one's 85% S and 15% Zr. With the field that a long polar wave brings, the highest frequency in any direction is 328 cm⁻¹, and that vibration's kinetic energy is 74% S and 25% Zr.", "The remaining notes are on the crystal's structure and ground state.", "The crystal's relaxation moved far from the starting structure.", "In r²SCAN+rVV10, a gap as narrow as this crystal's is often half the real one, or less."]}, "run_times": {"this_property": ["r²SCAN+rVV10 finite-difference Γ-point phonons with their ground state (12 atoms, 150 k-points): 3.0 min on 16 vCPUs (Intel Xeon).", "r²SCAN DFPT permittivity and Born charges with their ground state (12 atoms, 150 k-points, further k-points of its own for the field's response): 3.2 min on 16 vCPUs (Intel Xeon).", "Together these used 99 vCPU-minutes."]}}